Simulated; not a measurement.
{"formula": "Ba3Bi2", "space_group": "P-3m1", "property": "orbital make-up of the electronic states", "method": {"name": "r²SCAN+rVV10, with Löwdin's projections of the states", "program": "our DFT code", "known_error": "In our tests on 61 crystals, our DFT code and VASP agreed within 0.05 eV on a centre and 1 point on a share nine times in ten, but another choice of orbitals often changes a share by 10 to 60% of itself, and typically moves a centre by 0.1 eV, or by 0.3 for an early metal's d and 0.7 for a metal's p."}, "notes": ["Our DFT code projects the states on free atoms' orbitals, made orthogonal by Löwdin's method, and our own script averages over energy, so counts and shares are approximate.", "A shell's centre is the mean energy of the middle 80% of its filled states, over all its element's atoms, and its marks are the means around their 10% and 90% points. Its count includes its share of the bonds, so a formally empty shell has one too.", "Energies are from the valence-band top, and states are counted down to −17 eV. A shell may have gaps between its marks, so its centre is a mean and needn't be a level. Weight in a distant band can pull a mark far out, and the centre too.", "The shares of the highest filled and the lowest empty state are means over any states that are degenerate with them. Those within 0.3 eV can differ, since a flatter band nearby can outweigh that state.", "The rest of the states lies in shells that aren't named, such as most elements' outer s, or in no orbital, as between the atoms. Most metals' empty p shells aren't projected on, so their neighbours' counts and shares take in part of that weight.", "The empty d shell of Ba is projected on for the shares, and not for the counts.", "The d shell of Ba is wide enough to take in part of the neighbours' states, so its weight in the filled states can be too high.", "These states are calculated without spin–orbit coupling, which would split Ba 5p and Bi 6p, and could mix or swap the make-up of the band edges.", "The remaining notes are on the crystal's structure and ground state.", "The ground state's two gaps alone don't show whether spin–orbit coupling has inverted the bands.", "Without spin–orbit coupling, the gap in r²SCAN+rVV10 of a compound of Pb, Bi or Po can be far wider than the real one, as it is in PbTe and Bi₂Te₃.", "With spin–orbit coupling a gap in r²SCAN+rVV10 is usually too narrow, unless the bands are inverted, so it needn't be nearer the real one than the gap without."], "values": {"filled_shells": {"Ba 5p": {"electrons_per_atom": 6.0, "centre_eV": -14.07, "lower_mark_eV": -14.5, "upper_mark_eV": -13.8}, "Bi 6s": {"electrons_per_atom": 1.8, "centre_eV": -9.78, "lower_mark_eV": -10.2, "upper_mark_eV": -9.7}, "Bi 6p": {"electrons_per_atom": 4.9, "centre_eV": -1.3, "lower_mark_eV": -2.1, "upper_mark_eV": -0.6}}, "shares_within_0.3_eV_of_the_valence_band_top_percent": {"Bi 6p": 73, "Ba 5d": 20, "Bi 6s": 2, "the rest": 5}, "shares_within_0.3_eV_of_the_conduction_band_bottom_percent": {"Ba 5d": 90, "Bi 6p": 5, "the rest": 4}, "shares_of_the_highest_filled_state_percent": {"Bi 6p": 85, "Ba 5d": 8, "Bi 6s": 3, "the rest": 4}, "shares_of_the_lowest_empty_state_percent": {"Ba 5d": 96, "Bi 6p": 1, "the rest": 4}}, "structure": {"cell": {"a": 5.972, "c": 7.439}, "sites": [["Ba", "1a", 0, 0, 0], ["Ba", "2d", "1/3", "2/3", 0.304], ["Bi", "2d", "1/3", "2/3", 0.7882]], "relaxed_in": "r²SCAN+rVV10", "starting_structure": "a calculated one from the Open Quantum Materials Database"}, "ground_state": {"method": "r²SCAN+rVV10", "program": "our DFT code", "energy_above_hull_meV_per_atom": 21, "magnetic_order": "none"}, "notes_on_the_results": {"notes": ["The highest energy at which Ba 5p holds most of the states is −13.78 eV, and the next band begins 3.60 eV above that.", "The remaining notes are on the crystal's structure and ground state.", "The crystal lies 21 meV per atom above another structure of this formula, one built by analogy with a form of Ba₃P₂, in space group I-42d."]}, "run_times": {"this_property": ["Our DFT code, r²SCAN+rVV10 single point with density of states, 2 runs (5 atoms, 144 k-points, 968-point k-mesh for the density of states): 12 to 13 s each on 16 vCPUs (AMD EPYC).", "Of these, the runs added for the analysis of the shells (methods run: r²SCAN+rVV10) used 3.5 vCPU-minutes.", "Of these, the runs added for the analysis of the band edges (methods run: r²SCAN+rVV10) used 3.2 vCPU-minutes.", "A calculation may also rest on runs that weren't added for it."]}}